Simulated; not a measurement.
{"property": "binding energies and charge levels of a defect pair", "host": "crystalline InGaZnO₄, with Ga and Zn ordered in rows", "formula": "InGaZnO4", "space_group": "P2/m", "defect": "Hf on a site of In next to Hf on a site of In", "symbol": "Hf_In–Hf_In", "method": "The defects' values and the gaps are calculated by DFT, and not measured. The main ones are the hybrid HSE06's, with PBE0's and r²SCAN's beside them where those were obtained. The program is the DFT code, a plane-wave PAW code, at 420 eV, with one mean-value k-point in each supercell. In every functional the cell is held at r²SCAN's lattice, and the host's sites and the distances between them are r²SCAN's. At each charge r²SCAN relaxed many starts in the small cell (sites, bonds made or broken, spins and random moves), and the best of those in the main cell. HSE06 then relaxed the best few at the charges that might be stable, with further starts where a carrier might settle on one atom. PBE0, whose gap is wider, relaxed HSE06's lowest states again. Charged cells have Kumagai and Oba's correction (Phys. Rev. B 89, 195205), by our own code, with the static permittivity. Band edges are the perfect crystal's in the same functional, a hybrid's from a coarse mesh plus r²SCAN's change to a fine one, and they aren't shifted to the measured gap. As a check of the size, r²SCAN's lowest structures were relaxed again in the large cell. There is no spin–orbit coupling, dispersion term or vibrational energy. Each run's spin is collinear and fixed. Open shells with no net spin were tried only on dangling bonds in a covalent crystal, or where some moments had turned over by themselves. Holes on separate anions were mostly tried only with parallel spins, so their net spin is undecided.", "known_error": "Against 60 measured levels of pairs, most of them in Si and none a deep one in an oxide, this method's HSE06 missed by 0.09 eV on average and by at most 0.42, so close levels or spins may be in the wrong order, and 14 of the 60 came out metastable or at or beyond a band's edge. Against 18 measured binding energies HSE06 missed by 0.21 eV on average and by at most 0.74, nearly always binding too strongly. Other functionals' values weren't checked against measurements. Levels in wide-gap oxides and nitrides are probably less sure, since they move with the share of exact exchange. The large cell moved about 95% of r²SCAN's levels and bindings by 0.09 eV or less, though it tends to move a layered host's further. Searching 61 defects again, with three times the random moves, found a lower state in HSE06 for 5 of them, by 0.2 to 0.5 eV, and at 7 of 183 stable charges.", "definitions": "The two parts are nearest neighbours of their kinds of site, and an interstitial lies beside its partner or on an atom beside it. A binding energy is the separate parts' energy less the pair's, so it's positive where they attract. At a fixed charge the parts share it in the cheapest way that their counted states allow, which may leave a hole (h⁺) or an electron (e⁻) to the crystal. At a given Fermi level each has its own stable charge, and electrons come and go at that level. A neutral defect is the lowest of its neutral state and its charged ones with their carriers given to the crystal, at the band's edge or self-trapped. Each charge has the lowest sites, shape and spin that were found for it, so a level may join states on unlike sites. Levels are thermodynamic. Stable charges, structures and unlabelled values are HSE06's. A level at or just beyond an edge is of a localised state, and may lie inside the real gap, above all where HSE06's is too narrow. Another functional's values are for the same charges, from its own valence band, and may lie outside its own gap. They're left out where no such state was obtained in it, or its lowest isn't counted. A state isn't counted if a carrier has over 30% of its weight spread on the far half of the atoms, so shallow, hydrogen-like levels are missing, and such a donor or acceptor shows as charged across the gap. Nor is one in which the host breaks down at an extreme charge, by joining its anions with more holes than the parts bring or by further atoms leaving their sites, though most that have a milder charge's shape do count, as do most pairs with v_O at +2. Such states weren't searched in full. A state's energy is its cell's less the perfect cell's, with its electrons exchanged at the valence band's top and no reservoir for its atoms. Its nearest atoms are in Å from its middle. An atom's moment is the spin in its share of the cell, which can be a neighbour's dangling bond's. A small v is a vacancy.", "notes_with_values_in_HSE06_unless_they_name_another_method": [], "band_gap_eV": {"HSE06": 2.98, "PBE0": 3.68, "r2SCAN": 1.78}, "binding_energies": {"at_fixed_charge": [{"reaction": "Hf_In(+1) + Hf_In(+1) → Hf_In–Hf_In(+2)", "binding_eV": {"HSE06": 0.04, "PBE0": 0.04, "r2SCAN": 0.03, "r2SCAN_in_the_large_cell": -0.02}}], "by_fermi_level_in_HSE06": [{"fermi_level": "the valence band's top", "reaction": "Hf_In(+1) + Hf_In(+1) → Hf_In–Hf_In(+2)", "binding_eV": {"HSE06": 0.04}}, {"fermi_level": "mid-gap", "reaction": "Hf_In(+1) + Hf_In(+1) → Hf_In–Hf_In(+2)", "binding_eV": {"HSE06": 0.04}}, {"fermi_level": "the conduction band's bottom", "reaction": "Hf_In(+1) + Hf_In(+1) → Hf_In–Hf_In(+2)", "binding_eV": {"HSE06": 0.04}}], "between_neutral_defects_in_HSE06": {"binding_eV": {"HSE06": 0.04}, "with_their_carriers_in_the_crystal": ["Hf_In–Hf_In(+2)", "Hf_In(+1)"]}}, "stable_charges_in_HSE06": [2], "charge_transition_levels": [], "parts_alone": {"Hf_In": {"stable_charges_in_HSE06": [1], "charge_transition_levels": []}}, "states": [{"method": "HSE06", "charge": 2, "stable_for_fermi_levels_eV": [0.0, 2.98], "net_spin_μB": 0, "structure": "One Hf lies 0.40 Å from a 6-fold site of In, with 7 O at 2.08 to 2.30 Å. One Hf lies 0.40 Å from a 6-fold site of In, with 7 O at 2.08 to 2.30 Å. Those two atoms are 3.38 Å apart.", "energy_eV": {"HSE06": -20255.213}, "of_which_Kumagai_Oba_correction_eV": 0.809, "nearest_atoms": ["Hf 0.85 -1.41 0.39", "Hf -0.85 1.41 -0.39", "O -0.79 3.40 -1.00", "O 0.79 -3.40 1.00", "O -0.88 -0.34 0.90", "O 0.88 0.34 -0.90", "O -2.58 0.41 -1.08", "O 2.58 -0.41 1.08", "O -2.39 2.30 0.88", "O 2.39 -2.30 -0.88", "O 0.88 -1.37 2.69", "O -0.88 1.37 -2.69", "O -0.74 -2.31 -1.01", "O 0.74 2.31 1.01"], "next_state_found": {"method": "HSE06", "higher_by_eV": {"HSE06": 0.05}, "net_spin_μB": 0, "structure": "One Hf lies 0.39 Å from a 6-fold site of In, with 7 O at 2.08 to 2.31 Å. One Hf lies 0.39 Å from a 6-fold site of In, with 7 O at 2.08 to 2.31 Å. Those two atoms are 3.38 Å apart."}}], "search": {"charges_tried": [0, 1, 2], "r2SCAN_relaxations_in_the_small_cell": 202, "r2SCAN_relaxations_in_the_main_cell": 8, "HSE06_relaxations": 4}, "host_crystal": {"lattice": "relaxed in r²SCAN", "primitive_cell_Å": ["6.6339 0.0247 0.0277", "-1.6478 2.8541 0.0000", "1.6985 0.9806 8.6079"], "atoms_Å": ["Ga 1.6543 2.8578 0.0470", "In 1.6927 2.8800 5.5759", "Ga 0.0327 1.9216 2.4968", "O 1.6350 2.8467 2.2002", "O 0.0520 1.9327 0.3436", "O 6.6606 1.9428 4.4664", "O 5.0066 0.9878 6.7130", "Zn 1.6929 0.9774 8.5639", "In 5.0097 2.8923 5.5897", "Zn 3.3403 1.9285 2.5878", "O 5.0529 2.9173 2.3209", "O 3.2680 1.8868 0.2505", "O 3.3670 1.9440 4.5695", "O 1.6662 0.9620 6.5822"], "static_permittivity_in_r2SCAN_xx_yy_zz": [9.2, 9.1, 17.2], "supercells": {"small": {"atoms": 84, "nearest_image_Å": 9.9}, "main": {"atoms": 168, "nearest_image_Å": 13.2, "matrix": [[-2, -3, 1], [0, 3, -1], [-1, -3, -1]], "k_point": [0.147, 0.187, -0.292]}, "large": {"atoms": 336, "nearest_image_Å": 17.3}}}, "run_times": ["search of many r²SCAN relaxations, four at a time, in the small cell, 5 runs (84 atoms): 552 to 2,070 s each on 16 vCPUs (AMD EPYC).", "r²SCAN relaxation, in the main cell, 9 runs: 79 to 162 s each on 8 vCPUs (AMD EPYC, Intel Xeon).", "HSE06 band edges, in the primitive cell (14 atoms): 20 s on 32 vCPUs (AMD EPYC).", "r²SCAN band edges, in the primitive cell, 2 runs (14 atoms): 8 to 75 s each on 32 vCPUs (AMD EPYC).", "HSE06 relaxation, in the main cell, 5 runs: 7 s each on one H100.", "r²SCAN relaxation, in the large cell: 64 s on 32 vCPUs (AMD EPYC).", "r²SCAN relaxation, in the large cell: 7 s on one H100.", "PBE0 relaxation, in the main cell, 2 runs: 7 s each on one H100.", "PBE0 band edges, in the primitive cell (14 atoms): 19 s on 32 vCPUs (AMD EPYC)."]}